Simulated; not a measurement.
{"formula": "ThMgZn4", "space_group": "P6/mmm", "property": "orbital make-up of the electronic states", "method": {"name": "r²SCAN, with Löwdin's projections of the states", "program": "our DFT code", "known_error": "In our tests on 61 crystals, our DFT code and VASP agreed within 0.05 eV on a centre and 1 point on a share nine times in ten, but another choice of orbitals often changes a share by 10 to 60% of itself, and typically moves a centre by 0.1 eV, or by 0.3 for an early metal's d and 0.7 for a metal's p."}, "notes": ["Our DFT code projects the states on free atoms' orbitals, made orthogonal by Löwdin's method, and our own script averages over energy, so counts and shares are approximate.", "A shell's centre is the mean energy of the middle 80% of its filled states, over all its element's atoms, and its marks are the means around their 10% and 90% points. Its count includes its share of the bonds, so a formally empty shell has one too.", "In our tests against measurement (in arXiv:1505.05245 and arXiv:2007.11150), r²SCAN put the d states of Zn and Cd 1.6 to 3.2 eV too high.", "Energies are from the Fermi level, and states are counted down to −12 eV, or −17 for Th 6d and Zn 3d. A shell may have gaps between its marks, so its centre is a mean and needn't be a level. Weight in a distant band can pull a mark far out, and the centre too.", "Densities of states are of both spins, and are converged to about 5%, except beside narrow peaks and in dips. Those at the Fermi level are averaged over about 0.1 eV, so beside a steep edge they take in its tail.", "The d shell of Th is wide enough to take in part of the neighbours' states, so its weight in the filled states and at the Fermi level can be too high.", "The f shell of Th is empty in the free atom, so its count is mixed in from other states, and its weight in the filled states and at the Fermi level depends much on the projection.", "These states are calculated without spin–orbit coupling, which would split Th 5f and Th 6d."], "caution": "Some of these results are doubtful; see the notes after them.", "structure": {"cell": {"a": 4.322, "c": 7.042}, "sites": [["Th", "1a", 0, 0, 0], ["Mg", "1b", 0, 0, 0.5], ["Zn", "4h", "1/3", "2/3", 0.2894]], "relaxed_in": "r²SCAN", "starting_structure": "a guess, made by putting other elements into another crystal's structure, and relaxing or resizing it with learned potentials"}, "values": {"filled_shells": {"Th 6d": {"electrons_per_atom": 3.9, "centre_eV": -1.75, "lower_mark_eV": -5.5, "upper_mark_eV": -0.3}, "Th 5f": {"electrons_per_atom": 0.4, "centre_eV": -1.34, "lower_mark_eV": -5.0, "upper_mark_eV": -0.2}, "Zn 3d": {"electrons_per_atom": 10.0, "centre_eV": -7.34, "lower_mark_eV": -7.8, "upper_mark_eV": -6.9}}, "states_at_the_fermi_level_per_eV_per_atom": 0.4, "mean_states_per_eV_per_atom_in_ranges_from_the_fermi_level": {"−1.5 to 0 eV": 0.54, "−0.3 to 0 eV": 0.5, "0 to 0.3 eV": 0.34, "0 to 1.5 eV": 0.39}, "shares_at_the_fermi_level_percent": {"Th 6d": 47, "Th 5f": 10, "Zn 3d": 1, "the rest": 41}, "states_at_the_fermi_level_per_eV_per_atom_of_its_element": {"Th 6d": 1.14, "Th 5f": 0.25, "Zn 3d": 0.008}}, "ground_state": {"method": "r²SCAN", "program": "our DFT code", "energy_above_hull_meV_per_atom": 0, "magnetic_order": "none"}, "notes_on_the_results": {"notes": ["Within 1.5 eV of the Fermi level the density of states, per eV and atom and averaged over about 0.1 eV, is highest (0.86) at −0.50 eV. It stays above half of that from −1.08 to −0.08 eV. Within 1.5 eV of the Fermi level it is lowest (0.14) at +0.90 eV.", "The rest of the states lies in shells that aren't named, such as most elements' outer s, or in no orbital, as between the atoms. At the Fermi level it is so large that the named shells are a poor description. Most metals' empty p shells aren't projected on, so their neighbours' counts and shares take in part of that weight."]}, "run_times": {"this_property": ["Our DFT code, r²SCAN single point with density of states (6 atoms, 500 k-points, 3,240-point k-mesh for the density of states): 30 s on 4 vCPUs (Intel Xeon)."]}}